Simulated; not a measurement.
{"formula": "Zr3Ni2PdZn3", "space_group": "P-62m", "property": "plasma frequency and Fermi velocity", "method": {"name": "r²SCAN", "program": "The DFT code and BoltzTraP2 26.3.1", "known_error": "In our tests on 28 metals, its plasma frequencies missed the measured ones by 13% in the median and were mostly too high, most of all in the magnets Fe and FeSn, at 1.7 and 2.6 times the measured."}, "notes": ["BoltzTraP2 interpolated the bands from 140 irreducible k-points. The sums over the Fermi surface are at 300 K, without spin–orbit coupling. The plasma frequency is Drude's, unscreened. All electrons are taken to have one mean free path λ, which isn't calculated. Correlations that make electrons heavier are left out."], "values": {"plasma_frequency_eV": 3.66, "rms_fermi_velocity_1e5_m_per_s": 3.57, "resistivity_times_mean_free_path_1e-16_ohm_m2": 13.8, "lowest_plasma_frequency_eV": 3.02, "highest_plasma_frequency_eV": 4.67, "resistivity_times_mean_free_path_along_best_axis_1e-16_ohm_m2": 8.9, "resistivity_times_mean_free_path_along_worst_axis_1e-16_ohm_m2": 19.0}, "structure": {"cell": {"a": 6.993, "c": 3.402}, "sites": [["Zr", "3f", 0.4065, 0, 0], ["Ni", "2d", "1/3", "2/3", 0.5], ["Pd", "1a", 0, 0, 0], ["Zn", "3g", 0.7267, 0, 0.5]], "relaxed_in": "r²SCAN", "starting_structure": "a calculated one from the Open Quantum Materials Database"}, "ground_state": {"method": "r²SCAN", "program": "dft", "energy_above_hull_meV_per_atom": 0, "magnetic_order": "none"}, "notes_on_the_results": {"notes": ["The plasma frequency is 3.02 eV in the ab plane and 4.67 along c, with a root mean square of 3.66. On their own k-mesh, these sums have 0.64 states per eV and atom at the Fermi level.", "The resistivity times λ is 19.0 × 10⁻¹⁶ Ω m² in the ab plane and 8.90 along c, with a harmonic mean of 13.8."]}, "run_times": {"this_property": ["r²SCAN single point with band energies, 2 runs (9 atoms, 432 k-points): 23 s (bands at 64 k-points) and 30 s (bands at 140 k-points) on 4 vCPUs (AMD EPYC).", "r²SCAN single point with band energies (9 atoms, 432 k-points, bands at 320 k-points): 37 s on 16 vCPUs (AMD EPYC).", "BoltzTraP2, band interpolation and Boltzmann transport, 2 runs (9 atoms, 6 bands): 3 s (64 irreducible k-points) and 3 s (140 irreducible k-points) on 4 vCPUs (AMD EPYC).", "Together these used 14 vCPU-minutes."]}}